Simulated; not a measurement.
{"formula": "ZrNi2Pd", "space_group": "P4/mmm", "property": "optical response and colour of a metal", "method": {"name": "r²SCAN", "program": "dft", "known_error": "In our tests on 21 metals, its reflectance near 633 nm missed the measured one by 4 percentage points in the median, but by 19 to 28 in copper, TiN and AuAl₂, and in an earlier test by 38 in VN."}, "notes": ["The spectrum is that of independent particles, without local fields or spin–orbit coupling. The free electrons' damping isn't calculated, but taken as 0.1 eV. The transitions between bands are smeared by 0.1 eV, and their lifetimes, which would smooth peaks and dips, are left out.", "A reflectance is a flat surface's at normal incidence, and the colour is that of its mirror reflection in daylight. They and ε are means over polarisations. The film is free-standing and has that mean ε, and the sunlight is AM1.5G. The sphere is far smaller than the wavelength, and a value for a range is a mean over photon energy. The dip is the lowest clear local minimum from 390 to 750 nm, and its place is only rough.", "The lowest plasmon is taken as the first energy at which ε₁ rises through zero with an ε₂ under 2, or under 5 if that zero is sharp. The strongest peak of energy loss can lie far higher. Over 8 eV ε₁ often grazes zero, so the plasmon can be many eV wide, and another zero could have counted. Its energy hasn't been tested against measurement."], "values": {"unscreened_plasma_energy_of_free_electrons_eV": 2.43, "least_unscreened_plasma_energy_over_polarisations_eV": 2.12, "polarisation_of_plasmon_and_onset": "across c", "lowest_plasmon_eV": 9.78, "interband_onset_eV": null, "reflectance_percent": {"450 nm": 62, "550 nm": 66, "633 nm": 65, "650 nm": 64}, "permittivity_at_633_nm": {"ε1": 16, "ε2": 52}, "dip_in_reflectance": {"wavelength_nm": 480, "reflectance_percent": 60}, "interband_ε2": {"0.5 eV": 7.4, "0.75 eV": 13, "1 eV": 16, "1.25 eV": 21, "1.5 eV": 39, "2 eV": 52, "3 eV": 28, "5 eV": 9.7}, "colour_CIELAB": {"L*": 85, "a*": 0, "b*": 3, "C*": 3}, "sunlight_absorbed_by_an_opaque_piece_percent": 40, "daylight_through_a_10_nm_film_percent": 9, "width_of_hyperbolic_range_eV": 0.0, "absorption_of_a_small_sphere_in_water_um2_per_um3": {"400 to 700 nm": 7.4, "700 to 1350 nm": 1.5}, "mean_interband_ε2_from_800_to_2500_nm": 19}, "structure": {"cell": {"a": 3.87, "c": 3.725}, "sites": [["Zr", "1a", 0, 0, 0], ["Ni", "2e", 0, 0.5, 0.5], ["Pd", "1c", 0.5, 0.5, 0]], "relaxed_in": "r²SCAN", "starting_structure": "a calculated one from the Alexandria database"}, "ground_state": {"method": "r²SCAN", "program": "dft", "energy_above_hull_meV_per_atom": 74, "magnetic_order": "none"}, "notes_on_the_results": {"notes": ["The free electrons' plasma energy is 2.43 eV (2.6 across c and 2.1 along c). The plasmon is given for light polarised across c, where the crystal conducts best. That polarisation's ε₁ first rises through zero at 0.40 eV, but with an ε₂ of 18 that is too damped to count as a plasmon. The lowest zero that is sharp, or has little loss, is the plasmon at 9.78 eV.", "Up to 8 eV, the mean ε₂ of the transitions between bands has a local peak of 52 at 2.0 eV. For light polarised across c, the ε₂ of the transitions between bands is already over 1 at 0.3 eV, the lowest energy that is looked at, so no onset is given. A clear window, in which it stays under 1 just above the plasmon, is looked for only where the plasmon lies under 5 eV.", "The absorption of a small sphere of it in water has no strong, clear peak between 0.5 and 5 eV, but rises to 57 μm² per μm³ by 5 eV. The sphere's plasmon needs ε₁ near −3.5 and a small ε₂.", "From 2.50 eV to 2.75 eV, ε₁ is negative for one polarisation and positive for another, and that is the widest of several such stretches. But to count as hyperbolic it has to be larger in size than ε₂ in both, and no such range is 0.05 eV wide. Within that stretch it comes nearest at 2.61 eV, where ε is −2.5 + 29i across c and 2.8 + 32i along c."]}, "run_times": {"this_property": ["r²SCAN single point with independent-particle optics (4 atoms, 1,024 k-points, 74 bands, k·p interpolation between the k-points): 42 s on 4 vCPUs (Intel Xeon)."]}}